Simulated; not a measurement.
{"formula": "Co2Fe3W(PO4)6", "space_group": "R3", "property": "magnetic ground state among collinear orders", "method": {"name": "r²SCAN+U (U = 2.3 eV on Co, 2.5 eV on Fe and 3 eV on W)", "program": "dft", "known_error": "On oxides and halides with a U in our tests, it told rightly whether a magnet has a net moment or is an antiferromagnet in 158 of 184, missed measured ordered moments by 0.3 μB on average, and gave an order to 10 of 11 that really have none. Its competing phases and elements may have used any of our builds. Put on one zero, their energies agreed within 0.13 meV per atom in nine of ten, but about one magnetic run in fifty ended in another state."}, "notes": ["The moments are spins alone, and a site's is that within a sphere whose radius is about 0.4 of its atom's shortest bond. That holds only a third to three quarters of a 4d or 5d ion's spin.", "A label such as Co1 counts that element's sites, in the structure's order.", "The values with spin–orbit coupling rest on a further run, with no atom moved and the spins started along c. All the others leave it out.", "The gap in r²SCAN+U may be too narrow, but a U on Mo or W can also open a gap in a crystal that is really a metal.", "The magnetic orders were compared without spin–orbit coupling, which is strong on W, and can change which is lowest."], "caution": "Some of these results are doubtful; see the notes after them.", "values": {"magnetic_order": "ferrimagnetic", "kind_of_order_is_decided_in_this_method": true, "net_moment_μB_per_formula_unit": 4.0, "magnetisation_T": 0.11, "site_moments_μB": {"Co1": 2.66, "Co2": -2.68, "Fe1": -4.0, "Fe2": 4.03, "Fe3": 4.01, "W": -0.44, "O1": 0.08, "O4": 0.04, "O5": -0.08, "O6": 0.07, "O8": 0.03}, "with_spin_orbit": {"sizes_of_spin_moments_μB": {"Co": 2.67, "Fe": 4.01, "W": 0.42}, "net_spin_moment_μB_per_formula_unit": 4.05}, "without_it_on_the_same_k_points": {"sizes_of_spin_moments_μB": {"Co": 2.67, "Fe": 4.01, "W": 0.44}, "net_spin_moment_μB_per_formula_unit": 4.0}, "list_of_orders": [{"order": "the ground state's order (spins opposed in all of the Co1–Fe1 pairs at 2.91 Å, all of the Co2–Fe3 pairs at 2.95 Å and all of the Co2–Fe2 pairs at 2.98 Å)", "energy_meV_per_magnetic_atom": -9.1}, {"order": "spins opposed in all of the Co1–Fe1 pairs at 2.91 Å, none of the Co2–Fe3 pairs at 2.95 Å and all of the Co2–Fe2 pairs at 2.98 Å", "energy_meV_per_magnetic_atom": -8.1}, {"order": "spins opposed in all of the Co1–Fe1 pairs at 2.91 Å, none of the Co2–Fe3 pairs at 2.95 Å and none of the Co2–Fe2 pairs at 2.98 Å", "energy_meV_per_magnetic_atom": -8.0}, {"order": "parallel spins on Co1, Co2, Fe1, Fe2 and Fe3 with W opposed", "energy_meV_per_magnetic_atom": 0}, {"order": "Co opposed to Fe (spins opposed in all of the Co1–Fe1 pairs at 2.91 Å, all of the Co2–Fe3 pairs at 2.95 Å and all of the Co2–Fe2 pairs at 2.98 Å)", "energy_meV_per_magnetic_atom": 2.7}]}, "structure": {"cell": {"a": 8.596, "c": 20.581}, "sites": [["Co", "3a", 0, 0, -0.0024], ["Co", "3a", 0, 0, 0.4952], ["Fe", "3a", 0, 0, 0.1394], ["Fe", "3a", 0, 0, 0.3503], ["Fe", "3a", 0, 0, 0.6386], ["W", "3a", 0, 0, 0.8506], ["P", "9b", 0.0046, 0.7093, 0.2439], ["P", "9b", 0.0351, 0.3671, 0.4093], ["O", "9b", -0.0012, 0.8016, 0.3055], ["O", "9b", 0.0088, 0.1987, 0.8054], ["O", "9b", 0.0129, 0.833, 0.916], ["O", "9b", 0.0187, 0.1834, 0.4207], ["O", "9b", 0.1408, 0.6747, 0.8495], ["O", "9b", 0.1437, 0.466, 0.3507], ["O", "9b", 0.1676, 0.4839, 0.7364], ["O", "9b", 0.1676, 0.6829, 0.2367]], "relaxed_in": "r²SCAN+U (U = 2.3 eV on Co, 2.5 eV on Fe and 3 eV on W)", "starting_structure": "a calculated one from the Materials Project"}, "ground_state": {"method": "r²SCAN+U", "program": "dft", "energy_above_hull_meV_per_atom": 25}, "notes_on_the_results": {"notes": ["By their coarse meshes of k-points, the list's energies can be several meV off.", "Spins are opposed in all of the Co1–Fe1 pairs at 2.92 Å and in all of the Co2–Fe3 pairs at 2.95 Å.", "This is the lowest state found from 42 collinear starts. The list's distances and energies, per Co or Fe atom, are from rougher runs with fewer k-points, on the structure relaxed from parallel spins. With the two compared states relaxed and with the full k-points, this state lies 9.3 meV per Co or Fe atom below the state whose large Co and Fe spins are parallel. The list leaves out further states, from −7.6 up.", "The electrons with a U may settle in several states, and this is the lowest that a search found in this cell. The orbitals with a U have less symmetry than the starting structure, and the atoms were free to follow. A run that starts from free atoms' orbitals, with high parallel spins, ends instead in a metal. That lies 56 meV per atom above the lowest state that a search of the orbitals finds, with both on a starting guess that a learned potential had relaxed and DFT hadn't.", "The ground state's band edges weren't searched for again with spin–orbit coupling, so its gap with that may be too wide."]}}